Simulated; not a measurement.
{"formula": "ZrPt2Zn", "space_group": "Fm-3m", "property": "Bader charges", "method": {"name": "r²SCAN, with Bader's analysis of the density", "program": "our DFT code", "known_error": "In our tests on over 100 crystals, our DFT code's and VASP's mean charges of an element differed by 0.01 e in the median, and by about 0.3 e at most, in perchlorates, where our DFT code's match a calculation with all the electrons."}, "notes": ["A Bader charge is not an oxidation state: in a salt it's usually smaller, and in an alloy it also counts how the atoms share the space.", "Our own script averages the atoms' charges, and gives any maximum of the density on a bond between two like atoms of a non-metal or metalloid to those atoms.", "Electrons between the atoms, as in an electride, count as an atom's unless the density has a maximum there.", "The values leave out spin–orbit coupling."], "structure": {"cell": {"a": 6.424}, "sites": [["Zr", "4a", 0, 0, 0], ["Pt", "8c", 0.25, 0.25, 0.25], ["Zn", "4b", 0.5, 0.5, 0.5]], "relaxed_in": "r²SCAN", "starting_structure": "a calculated one from the Materials Project"}, "values": {"mean_charges_e": {"Zr": 1.89, "Pt": -1.19, "Zn": 0.48}, "mean_basin_volumes_Å3": {"Zr": 12.0, "Pt": 21.2, "Zn": 11.8}}, "ground_state": {"method": "r²SCAN", "program": "our DFT code", "energy_above_hull_meV_per_atom": 79, "magnetic_order": "none"}, "notes_on_the_results": {"notes": ["The remaining notes are on the crystal's structure and ground state.", "The crystal lies 79 meV per atom above another structure of this formula, one from OQMD in space group Pmmn."]}, "run_times": {"this_property": ["Our DFT code, r²SCAN single point with Bader charges (4 atoms, 15×15×15 k-mesh): 14 s on 4 vCPUs (Intel Xeon)."]}}